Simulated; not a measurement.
{"formula": "ScMgAu4Al2", "space_group": "R-3m", "property": "optical response and colour of a metal", "method": {"name": "r²SCAN", "program": "dft", "known_error": "In our tests on 21 metals, its reflectance near 633 nm missed the measured one by 4 percentage points in the median, but by 19 to 28 in copper, TiN and AuAl₂, and in an earlier test by 38 in VN."}, "notes": ["The spectrum is that of independent particles, without local fields or spin–orbit coupling. The free electrons' damping isn't calculated, but taken as 0.1 eV. The transitions between bands are smeared by 0.1 eV, and their lifetimes, which would smooth peaks and dips, are left out.", "A reflectance is a flat surface's at normal incidence, and the colour is that of its mirror reflection in daylight. They and ε are means over polarisations. The film is free-standing and has that mean ε, and the sunlight is AM1.5G. The sphere is far smaller than the wavelength, and a value for a range is a mean over photon energy.", "r²SCAN puts the filled d bands of Au too high, so any transitions from them begin too low, in a true metal by some tenths of an eV.", "The lowest plasmon is taken as the first energy at which ε₁ rises through zero with an ε₂ under 2, or under 5 if that zero is sharp. The strongest peak of energy loss can lie far higher. Over 8 eV ε₁ often grazes zero, so the plasmon can be many eV wide, and another zero could have counted. Its energy hasn't been tested against measurement."], "structure": {"cell": {"a": 4.548, "c": 22.97}, "sites": [["Sc", "3a", 0, 0, 0], ["Mg", "3b", 0, 0, 0.5], ["Au", "6c", 0, 0, 0.1258], ["Au", "6c", 0, 0, 0.3809], ["Al", "6c", 0, 0, 0.2507]], "relaxed_in": "r²SCAN", "starting_structure": "a calculated one from the Alexandria database"}, "values": {"unscreened_plasma_energy_of_free_electrons_eV": 5.96, "least_unscreened_plasma_energy_over_polarisations_eV": 5.73, "polarisation_of_plasmon_and_onset": "along c", "lowest_plasmon_eV": 12.38, "interband_onset_eV": null, "reflectance_percent": {"450 nm": 61, "550 nm": 64, "633 nm": 69, "650 nm": 70}, "permittivity_at_633_nm": {"ε1": -12, "ε2": 16}, "interband_ε2": {"0.5 eV": 93, "0.75 eV": 50, "1 eV": 34, "1.25 eV": 34, "1.5 eV": 26, "2 eV": 15, "3 eV": 9.8, "5 eV": 5.3}, "plasmonic_quality_−ε1/ε2_at_633_nm": 0.79, "colour_CIELAB": {"L*": 84, "a*": 3, "b*": 4, "C*": 4}, "sunlight_absorbed_by_an_opaque_piece_percent": 29, "daylight_through_a_10_nm_film_percent": 27, "width_of_hyperbolic_range_eV": 0.0, "absorption_of_a_small_sphere_in_water_um2_per_um3": {"400 to 700 nm": 18, "700 to 1350 nm": 3.5}, "mean_interband_ε2_from_800_to_2500_nm": 43}, "ground_state": {"method": "r²SCAN", "program": "dft", "energy_above_hull_meV_per_atom": 64, "magnetic_order": "none"}, "notes_on_the_results": {"notes": ["The free electrons' plasma energy is 5.96 eV (5.7 across c and 6.4 along c). The plasmon is given for light polarised along c, where the crystal conducts best. With the transitions between bands, the lowest plasmon lies at 12.38 eV, where that polarisation's ε₁ rises through zero and ε₂, with the free electrons' part, is 1.6.", "For light polarised along c, the ε₂ of the transitions between bands is already over 1 at 0.3 eV, the lowest energy that is looked at, so no onset is given. A clear window, in which it stays under 1 just above the plasmon, is looked for only where the plasmon lies under 5 eV.", "At 633 nm, depending on the polarisation, it reflects 65% across c and 75% along c, a contrast of 10 points.", "The absorption of a small sphere of it in water has no strong, clear peak between 0.5 and 5 eV, but rises to 91 μm² per μm³ by 5 eV. The sphere's plasmon needs ε₁ near −3.5 and a small ε₂."]}, "run_times": {"this_property": ["r²SCAN single point with independent-particle optics (8 atoms, 500 k-points, 99 bands, k·p interpolation between the k-points): 59 s on 4 vCPUs (AMD EPYC)."]}}